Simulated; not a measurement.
{"formula": "BaSrCa2Ni", "space_group": "P4/mmm", "property": "relaxed structure and formation energy", "method": {"name": "r²SCAN", "program": "dft", "known_error": "On magnetic metals in our tests, it missed measured formation enthalpies by 0.08 eV per atom and volumes by 2% on average. Its competing phases and elements may have used any of our builds. Put on one zero, their energies agreed within 0.13 meV per atom in nine of ten, but about one magnetic run in fifty ended in another state."}, "notes": ["A learned potential took the relaxation's first steps, and DFT finished it. No distortion of lower symmetry was looked for, except any that an order of spins or orbitals brings, so the crystal may be unstable against one.", "The hull is built from a list of measured and predicted phases of these elements, in the same method. Most of those were relaxed by a learned potential and then loosely by DFT, which in a few left the potential's cell as it was.", "In our tests the cohesive energies of 22 transition metals missed by 0.4 eV per atom on average, and a compound carries its elements' errors in proportion.", "The states at the Fermi level are averaged over about 0.1 eV.", "Our list of phases has no other structure of this formula, so none was compared.", "r²SCAN can give a metal moments that are too large, or that the real one lacks, and can choose the wrong order."], "values": {"formation_energy_eV_per_atom": 0.02, "energy_above_hull_meV_per_atom": 78, "cohesive_energy_eV_per_atom": 2.51, "band_gap_eV": 0.0, "states_at_fermi_level_per_eV_per_atom": 0.65, "unenhanced_sommerfeld_coefficient_mJ_per_K2_per_mol_of_atoms": 1.54, "density_g_per_cm3": 3.03, "volume_Å3_per_atom": 39.87, "magnetic_order": "ferromagnetic", "kind_of_order_is_decided_in_this_method": true, "net_moment_μB_per_formula_unit": 0.51, "dimensions_of_bonding": 3, "is_polar": false, "nearest_neighbours_Å": {"Ca–Ni": 2.89, "Sr–Ni": 2.97, "Ba–Sr": 4.09}, "neighbours": {"Ba": "4 Sr at 4.09 Å and 8 Ca at 4.15 Å [cuboctahedron]", "Sr": "2 Ni at 2.97 Å (180° apart) and 4 Ba at 4.09 Å", "Ca": "2 Ni at 2.89 Å (180° apart), 4 Ca at 4.09 Å, 4 Ba at 4.15 Å and 4 Sr at 4.15 Å", "Ni": "4 Ca at 2.89 Å and 2 Sr at 2.97 Å"}, "lowest_mixture_of_other_formulas": [{"formula": "Ca3Ni2", "space_group": "C2/m", "share_of_atoms": 0.5, "formation_energy_eV_per_atom": -0.102, "structure_is_from": "our own calculations"}, {"formula": "Sr2Ca", "space_group": "P-3m1", "share_of_atoms": 0.254, "formation_energy_eV_per_atom": -0.01, "structure_is_from": "our own calculations"}, {"formula": "Ba13Sr2", "space_group": "P-1", "share_of_atoms": 0.231, "formation_energy_eV_per_atom": -0.022, "structure_is_from": "Alexandria"}, {"formula": "Ca", "share_of_atoms": 0.015}], "energy_above_that_mixture_meV_per_atom": 78}, "structure": {"cell": {"a": 5.789, "c": 5.949}, "sites": [["Ba", "1a", 0, 0, 0], ["Sr", "1c", 0.5, 0.5, 0], ["Ca", "2e", 0, 0.5, 0.5], ["Ni", "1d", 0.5, 0.5, 0.5]], "relaxed_in": "r²SCAN", "before_relaxation": {"source": "a calculated one from the Alexandria database", "space_group": "P4/mmm", "cell": {"a": 5.766, "c": 5.956}, "sites": [["Ba", "1a", 0, 0, 0], ["Sr", "1c", 0.5, 0.5, 0], ["Ca", "2e", 0, 0.5, 0.5], ["Ni", "1d", 0.5, 0.5, 0.5]]}}, "notes_on_the_results": {"notes": ["The formation energy is relative to bcc Ba, fcc Sr (ferromagnetic in r²SCAN, unlike the real metal; the moments lower that metal by about 8 meV per Sr atom), fcc Ca and ferromagnetic fcc Ni."]}, "run_times": {"relaxation_and_ground_state": ["The learned potential PET-OMat, first guess at the structure, which DFT may not use (5 atoms): 7 s on 4 vCPUs (Intel Xeon).", "r²SCAN single point, 13 runs: from 6 s (5 atoms, 144 k-points, light settings) to 25 s (10 atoms, 96 k-points, spin-polarised, light settings) on 4 vCPUs (AMD EPYC), summing to 3.1 min.", "r²SCAN single point (20 atoms, 48 k-points, spin-polarised, light settings): 31 s on 16 vCPUs (AMD EPYC).", "r²SCAN relaxation, 4 runs (5 atoms): from 14 s (200 k-points, 5 steps) to 19 s (432 k-points, 4 steps) on 4 vCPUs (AMD EPYC), summing to 64 s.", "r²SCAN relaxation, 2 runs (5 atoms, 432 k-points, spin-polarised): 13 s (2 steps) and 23 s (4 steps) on 16 vCPUs (AMD EPYC).", "r²SCAN single point with band energies (5 atoms, 432 k-points, bands at 125 k-points, spin-polarised): 13 s on 16 vCPUs (AMD EPYC).", "Together these used 38 vCPU-minutes."]}}